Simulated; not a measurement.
{"formula": "Ca2Ti6O11N2", "space_group": "Cm", "property": "electric field gradients and quadrupole couplings", "method": {"name": "r²SCAN", "program": "dft", "known_error": "In our tests on 74 crystals, 83 quadrupole couplings of various elements lay typically 10% from the measured ones, and within 25% four times in five, though small ones can be far off."}, "notes": ["The gradients are for atoms at rest. Vzz is the tensor's principal value of largest size. A coupling is the size of eQVzz/h, for the isotope's tabulated quadrupole moment Q (Stone, IAEA, INDC(NDS)-0833, 2021). A site's number counts its element's sites in the structure's order.", "The remaining notes are on the crystal's structure and ground state.", "The gap in r²SCAN is typically 20 to 30% too narrow, by our tests."], "caution": "Some of these results are doubtful; see the notes after them.", "structure": {"cell": {"a": 14.824, "b": 3.735, "c": 9.497, "beta": 101.16}, "sites": [["Ca", "2a", 0, 0, 0], ["Ca", "2a", 0.0825, 0, 0.5377], ["Ti", "2a", 0.3088, 0, 0.0493], ["Ti", "2a", 0.3665, 0, 0.3762], ["Ti", "2a", 0.4213, 0, 0.6986], ["Ti", "2a", 0.6588, 0, 0.8742], ["Ti", "2a", 0.6914, 0, 0.2405], ["Ti", "2a", 0.7685, 0, 0.555], ["O", "2a", 0.1734, 0, 0.9176], ["O", "2a", 0.2284, 0, 0.2306], ["O", "2a", 0.2845, 0, 0.5771], ["O", "2a", 0.3792, 0, 0.922], ["O", "2a", 0.4074, 0, 0.2063], ["O", "2a", 0.5326, 0, 0.8315], ["O", "2a", 0.5893, 0, 0.1073], ["O", "2a", 0.6499, 0, 0.4153], ["O", "2a", 0.6758, 0, 0.6935], ["O", "2a", 0.7703, 0, 0.0481], ["O", "2a", 0.8881, 0, 0.706], ["N", "2a", 0.4688, 0, 0.5328], ["N", "2a", 0.8249, 0, 0.3929]], "relaxed_in": "r²SCAN", "starting_structure": "a calculated one from the Alexandria database"}, "values": {"sites": {"Ca1": {"Vzz_1e21_V_per_m2": 4.33, "asymmetry": 0.86, "isotope": "43Ca", "quadrupole_coupling_size_MHz": 4.27, "highest_NQR_line_MHz": 0.842}, "Ca2": {"Vzz_1e21_V_per_m2": 4.6, "asymmetry": 0.91, "isotope": "43Ca", "quadrupole_coupling_size_MHz": 4.54, "highest_NQR_line_MHz": 0.887}, "Ti1": {"Vzz_1e21_V_per_m2": -1.76, "asymmetry": 0.9, "isotope": "49Ti", "quadrupole_coupling_size_MHz": 10.5, "highest_NQR_line_MHz": 2.05}, "Ti2": {"Vzz_1e21_V_per_m2": 5.41, "asymmetry": 0.03, "isotope": "49Ti", "quadrupole_coupling_size_MHz": 32.3, "highest_NQR_line_MHz": 6.92}, "Ti3": {"Vzz_1e21_V_per_m2": 2.29, "asymmetry": 0.64, "isotope": "49Ti", "quadrupole_coupling_size_MHz": 13.7, "highest_NQR_line_MHz": 2.81}, "Ti4": {"Vzz_1e21_V_per_m2": 4.76, "asymmetry": 0.61, "isotope": "49Ti", "quadrupole_coupling_size_MHz": 28.4, "highest_NQR_line_MHz": 5.85}, "Ti5": {"Vzz_1e21_V_per_m2": -5.92, "asymmetry": 0.85, "isotope": "49Ti", "quadrupole_coupling_size_MHz": 35.3, "highest_NQR_line_MHz": 6.99}, "Ti6": {"Vzz_1e21_V_per_m2": 3.48, "asymmetry": 0.37, "isotope": "49Ti", "quadrupole_coupling_size_MHz": 20.8, "highest_NQR_line_MHz": 4.4}, "O1": {"Vzz_1e21_V_per_m2": -2.82, "asymmetry": 0.03, "isotope": "17O", "quadrupole_coupling_size_MHz": 1.74, "highest_NQR_line_MHz": 0.523}, "O2": {"Vzz_1e21_V_per_m2": 2.17, "asymmetry": 0.62, "isotope": "17O", "quadrupole_coupling_size_MHz": 1.34, "highest_NQR_line_MHz": 0.378}, "O3": {"Vzz_1e21_V_per_m2": 1.03, "asymmetry": 0.02, "isotope": "17O", "quadrupole_coupling_size_MHz": 0.638, "highest_NQR_line_MHz": 0.191}, "O4": {"Vzz_1e21_V_per_m2": -1.36, "asymmetry": 0.81, "isotope": "17O", "quadrupole_coupling_size_MHz": 0.843, "highest_NQR_line_MHz": 0.23}, "O5": {"Vzz_1e21_V_per_m2": -1.79, "asymmetry": 0.49, "isotope": "17O", "quadrupole_coupling_size_MHz": 1.11, "highest_NQR_line_MHz": 0.319}, "O6": {"Vzz_1e21_V_per_m2": -3.73, "asymmetry": 0.12, "isotope": "17O", "quadrupole_coupling_size_MHz": 2.31, "highest_NQR_line_MHz": 0.69}, "O7": {"Vzz_1e21_V_per_m2": -2.27, "asymmetry": 0.13, "isotope": "17O", "quadrupole_coupling_size_MHz": 1.41, "highest_NQR_line_MHz": 0.42}, "O8": {"Vzz_1e21_V_per_m2": -1.54, "asymmetry": 0.68, "isotope": "17O", "quadrupole_coupling_size_MHz": 0.956, "highest_NQR_line_MHz": 0.266}, "O9": {"Vzz_1e21_V_per_m2": 1.12, "asymmetry": 0.57, "isotope": "17O", "quadrupole_coupling_size_MHz": 0.693, "highest_NQR_line_MHz": 0.197}, "O10": {"Vzz_1e21_V_per_m2": -1.57, "asymmetry": 0.09, "isotope": "17O", "quadrupole_coupling_size_MHz": 0.971, "highest_NQR_line_MHz": 0.291}, "O11": {"Vzz_1e21_V_per_m2": -2.96, "asymmetry": 0.05, "isotope": "17O", "quadrupole_coupling_size_MHz": 1.83, "highest_NQR_line_MHz": 0.549}, "N1": {"Vzz_1e21_V_per_m2": 1.55, "asymmetry": 0.99, "isotope": "14N", "quadrupole_coupling_size_MHz": 0.767, "highest_NQR_line_MHz": 0.765}, "N2": {"Vzz_1e21_V_per_m2": -1.11, "asymmetry": 0.03, "Vzz_axis": "at 14° to its shortest bond (to Ti)", "isotope": "14N", "quadrupole_coupling_size_MHz": 0.55, "highest_NQR_line_MHz": 0.416}}}, "ground_state": {"method": "r²SCAN", "program": "dft", "energy_above_hull_meV_per_atom": 88, "magnetic_order": "none"}, "notes_on_the_results": {"notes": ["By Löwdin's projections, N1's p orbital along the axis of Vzz holds 1.40 electrons, and the two across it 1.40 each on average; N2's p orbital along the axis of Vzz holds 1.44 electrons, and the two across it 1.40 each on average. These counts move charge from anions to cations, so they compare only between sites with like neighbours, and to about 0.03 electron. In our tests an imbalance of under 0.2 electron followed the gradient poorly.", "Where the asymmetry is near 1, Vzz's sign and axis say little.", "The remaining notes are on the crystal's structure and ground state.", "Another structure of this formula, one from the Materials Project in space group Cm too but with its atoms arranged differently, lies 19 meV per atom below the crystal."]}, "run_times": {"this_property": ["r²SCAN single point with electric field gradients (21 atoms, 144 k-points): 20 s on 16 vCPUs (Intel Xeon).", "r²SCAN single point (21 atoms, 144 k-points): 24 s on 16 vCPUs (Intel Xeon).", "Together these used 12 vCPU-minutes."]}}